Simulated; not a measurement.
{"material": "amorphous SiO₂/largely crystalline HfO₂ with an oxide layer of 75% Ba and 25% Sc", "family": "dipole layers between amorphous silica and largely crystalline hafnia", "design": {"dopant": "Ba", "codopant": "Sc", "share": 25}, "added_cations_1e14_per_cm2": {"Ba": 5.44, "Sc": 1.81}, "method": "Learned potentials made this structure. NEP89 quenched the two films, and PET-MAD relaxed them, and then, with every mass set to 25 u, melted the middle of the stack at 5000 K, held it at 3200 K for 4.5 ps, cooled it to 1400 K in 9 ps and then to 100 K, and relaxed it. r²SCAN at 500 eV (PAW, Γ point, dipole correction) then relaxed it for up to 12 steps, towards 0.12 eV/Å. Atoms tagged 0 stayed where the potentials put them, and those tagged 2 moved as one body. The undoped stacks' and crystalline oxides' values were calculated beforehand in the DFT code, with the same PAW files. A threshold shift is the vacuum step of a blank, which is the same stack with a layer of HfO₂, less this stack's.", "check_against_measurements": "This method missed its check: for six elements, differences between mean shifts were 0.32 V off, where 0.25 was allowed and predicting no change gives 0.44. That supports a large change's direction, and not its size. The other quantities are unchecked. No measured shift was compared for Ba. Measured with Sc alone, in other stacks: −0.05 V for a whole film of its oxide, with fixed charge taken out (Adachi et al., ECS Transactions 11(4), 157, 2007).", "limits": "There is no silicon channel, gate metal or fixed charge, and the layer was put at the interface by hand. The potentials have no explicit long-range electrostatics. PET-MAD's energies favour large dipoles more than r²SCAN's do, so it probably exaggerates differences between layers. The slab's free faces can set its gap. The melt's height is fixed by an assumed volume for each oxide, which the added thickness mostly repeats.", "note": "This is one small glass. Its step scatters from glass to glass by 0.6 to 1.2 V, depending on the layer, so only the mean of many is a prediction. A state's shares are as the DFT code divides it among the atoms, and another division would give other shares.", "zero_of_the_shifts": "The blank only adds HfO₂ to HfO₂, which should shift nothing, yet its vacuum step lies 0.26 ± 0.05 V from that of the stack with no layer, for an unknown cause. So the zero of these shifts is unsure by about that much, and those from the blank were mostly more negative than the measured ones.", "threshold_shift_of_all_cells_V": {"mean": -1.13, "standard_error": 0.088, "cells": 126, "mean_from_the_stack_with_no_layer": -0.873}, "r2SCAN": {"vacuum_step_hafnia_less_silica_eV": -0.761, "slab_gap_eV": 4.293, "highest_filled_state_shares": {"Si": 0.0, "O": 0.93, "Hf": 0.04, "Ba": 0.01, "Sc": 0.01}, "lowest_empty_state_shares": {"Si": 0.0, "O": 0.4, "Hf": 0.6, "Ba": 0.0, "Sc": 0.0}, "threshold_shift_V": -0.201, "largest_force_left_eV_per_angstrom": 0.064, "dopants": {"Ba": {"effective_coordination_number": 5.13, "oxygen_bond_angstrom": 2.71, "share_of_its_oxygens_on_Si": 0.36, "share_of_its_oxygens_on_Hf": 0.71}, "Sc": {"effective_coordination_number": 5.7, "oxygen_bond_angstrom": 2.125, "share_of_its_oxygens_on_Si": 0.38, "share_of_its_oxygens_on_Hf": 0.69}}, "Si_O_Si_bridges": 44, "oxygens_on_one_Si": 8, "O_O_bonds": 0}, "structure_from_the_learned_potentials": {"cell_angstrom": [10.5, 10.5, 30.0], "elements": "Si O Si O O Si Si O Si O O O O Si O Si O O O O Si O Si O O Si Si Si O O O O Si O O Si O O O Si O O O Si O Si O O O O O O O Si Si O O O O O O O Si Si Si O Si O O Si O O Hf Hf Hf Hf Hf O O O Hf Hf O Hf Hf O O O O O O Hf O O O O O O Hf Hf O Hf O O O O O O Hf O O O Hf O Hf O Hf Hf O O O O O Hf O Hf O O O O O Hf Hf O Hf Hf O O O O O O O O O O O Ba O Ba O Ba O Ba Sc O O O Sc Ba Ba", "tags": "11110010100100000000010111100001010100101010001010110011000111111111001122212222211122112112121211111212111212122212112122121212122112212111212211111111111111111", "positions_angstrom": [[7.926, 5.194, 8.997], [4.854, 0.04, 16.297], [1.966, 0.677, 13.357], [1.382, 9.687, 12.908], [0.617, 8.298, 5.984], [5.634, 7.336, 8.665], [3.56, 2.51, 11.425], [6.863, 6.361, 9.114], [0.057, 9.054, 12.234], [8.092, 10.269, 8.06], [0.619, 5.64, 6.12], [4.922, 8.034, 9.912], [3.835, 1.949, 5.494], [0.667, 4.243, 6.95], [4.625, 6.351, 7.839], [8.202, 0.136, 6.466], [4.425, 3.103, 7.735], [7.179, 9.641, 5.654], [0.771, 4.534, 8.548], [8.822, 2.155, 8.695], [4.677, 1.736, 8.574], [4.879, 2.402, 12.33], [8.435, 2.931, 7.328], [2.487, 9.176, 10.018], [7.289, 4.053, 12.906], [3.151, 5.376, 12.244], [3.622, 0.936, 15.755], [1.352, 7.004, 6.58], [7.817, 1.752, 6.343], [5.42, 7.312, 5.492], [9.778, 3.491, 6.628], [0.067, 8.767, 10.621], [3.579, 0.453, 6.137], [9.338, 2.498, 11.843], [2.006, 3.444, 6.517], [3.624, 8.276, 10.899], [9.753, 10.49, 5.986], [1.272, 7.04, 8.214], [3.205, 6.722, 11.315], [5.799, 8.831, 6.059], [4.092, 9.096, 12.141], [2.869, 7.014, 6.032], [6.545, 1.575, 14.426], [7.788, 0.97, 9.109], [6.238, 1.427, 8.898], [0.658, 9.84, 6.482], [8.184, 4.431, 10.41], [2.009, 0.063, 5.927], [9.267, 6.043, 8.61], [0.725, 9.852, 8.091], [8.105, 0.577, 10.618], [3.27, 0.331, 14.287], [3.978, 0.544, 7.715], [3.627, 3.347, 6.34], [0.256, 6.093, 12.23], [0.349, 0.697, 10.357], [5.976, 8.555, 7.652], [4.214, 4.76, 5.741], [7.401, 4.099, 7.851], [4.183, 5.019, 13.417], [10.249, 7.556, 12.832], [3.891, 1.865, 9.97], [8.54, 3.954, 11.931], [0.328, 5.998, 9.057], [9.551, 0.974, 11.334], [3.012, 4.045, 11.282], [0.998, 9.765, 9.698], [9.592, 5.039, 12.614], [4.566, 9.791, 5.576], [4.319, 6.324, 6.236], [0.934, 1.514, 14.25], [0.476, 6.11, 10.645], [6.891, 4.424, 22.976], [9.479, 2.671, 24.074], [4.228, 9.673, 24.067], [4.959, 3.508, 17.024], [9.481, 9.67, 24.072], [8.332, 0.924, 24.5], [5.482, 6.172, 22.491], [2.761, 6.173, 22.687], [1.645, 4.424, 22.978], [5.586, 6.184, 20.387], [6.592, 0.991, 20.733], [5.238, 2.689, 20.327], [9.478, 6.169, 24.074], [5.522, 4.426, 24.451], [1.158, 7.974, 16.291], [3.827, 2.659, 18.639], [0.272, 7.926, 24.44], [1.234, 7.951, 20.87], [1.574, 4.438, 20.848], [1.645, 7.924, 22.97], [6.919, 7.821, 20.837], [8.331, 4.424, 24.502], [9.953, 5.342, 16.223], [0.272, 4.419, 24.448], [3.53, 4.88, 17.204], [4.35, 7.746, 20.143], [2.61, 4.336, 18.958], [6.743, 0.123, 15.666], [6.322, 2.553, 18.459], [6.894, 7.918, 22.972], [6.24, 4.387, 15.838], [2.758, 2.676, 22.69], [4.025, 1.06, 20.63], [4.117, 2.524, 15.506], [2.405, 1.001, 16.782], [0.234, 2.666, 22.492], [7.651, 0.826, 18.957], [8.012, 6.17, 22.68], [6.579, 6.392, 18.619], [5.479, 2.682, 22.491], [6.895, 0.924, 22.972], [2.758, 9.674, 22.679], [0.236, 9.625, 20.283], [5.521, 0.925, 24.439], [7.743, 8.054, 18.911], [4.988, 9.712, 20.274], [8.332, 7.916, 24.5], [8.611, 7.865, 17.014], [8.007, 2.675, 22.686], [3.082, 7.927, 24.497], [1.238, 2.874, 18.738], [4.229, 2.675, 24.077], [9.109, 2.059, 19.385], [1.642, 0.923, 22.973], [9.61, 7.224, 19.286], [3.081, 0.922, 24.498], [8.838, 9.77, 19.653], [0.23, 9.675, 22.487], [5.522, 7.924, 24.443], [0.338, 6.119, 20.42], [0.094, 2.827, 20.386], [3.081, 4.427, 24.508], [4.23, 6.174, 24.076], [10.42, 6.915, 17.26], [5.481, 9.669, 22.484], [6.401, 9.596, 18.715], [9.579, 4.576, 20.264], [6.609, 4.339, 20.855], [0.237, 6.169, 22.493], [3.736, 9.905, 18.792], [0.272, 0.918, 24.446], [8.004, 9.671, 22.69], [8.133, 0.65, 16.991], [4.213, 4.643, 20.125], [1.352, 5.982, 18.604], [0.1, 10.363, 16.214], [2.407, 1.558, 12.072], [3.453, 7.916, 17.473], [7.086, 9.104, 14.549], [1.481, 3.908, 15.149], [1.131, 0.934, 20.778], [7.686, 6.6, 14.806], [5.671, 3.409, 13.882], [1.613, 5.569, 12.962], [1.044, 9.941, 18.584], [9.486, 10.286, 12.488], [2.551, 0.934, 18.938], [6.018, 10.45, 12.348], [8.226, 4.316, 18.143]]}, "structure_after_r2SCAN": {"cell_angstrom": [10.5, 10.5, 30.0], "elements": "Si O Si O O Si Si O Si O O O O Si O Si O O O O Si O Si O O Si Si Si O O O O Si O O Si O O O Si O O O Si O Si O O O O O O O Si Si O O O O O O O Si Si Si O Si O O Si O O Hf Hf Hf Hf Hf O O O Hf Hf O Hf Hf O O O O O O Hf O O O O O O Hf Hf O Hf O O O O O O Hf O O O Hf O Hf O Hf Hf O O O O O Hf O Hf O O O O O Hf Hf O Hf Hf O O O O O O O O O O O Ba O Ba O Ba O Ba Sc O O O Sc Ba Ba", "tags": "11110010100100000000010111100001010100101010001010110011000111111111001122212222211122112112121211111212111212122212112122121212122112212111212211111111111111111", "positions_angstrom": [[7.936, 5.196, 8.999], [4.839, 0.064, 16.24], [1.96, 0.716, 13.308], [1.416, 9.714, 12.842], [0.617, 8.298, 5.984], [5.634, 7.336, 8.665], [3.597, 2.519, 11.409], [6.863, 6.361, 9.114], [0.102, 9.032, 12.21], [8.092, 10.269, 8.06], [0.619, 5.64, 6.12], [4.95, 8.043, 9.918], [3.835, 1.949, 5.494], [0.667, 4.243, 6.95], [4.625, 6.351, 7.839], [8.202, 0.136, 6.466], [4.425, 3.103, 7.735], [7.179, 9.641, 5.654], [0.771, 4.534, 8.548], [8.822, 2.155, 8.695], [4.677, 1.736, 8.574], [4.916, 2.381, 12.304], [8.435, 2.931, 7.328], [2.504, 9.165, 9.997], [7.368, 4.021, 12.897], [3.228, 5.378, 12.225], [3.65, 1.005, 15.689], [1.352, 7.004, 6.58], [7.817, 1.752, 6.343], [5.42, 7.312, 5.492], [9.778, 3.491, 6.628], [0.083, 8.74, 10.596], [3.579, 0.453, 6.137], [9.368, 2.469, 11.812], [2.006, 3.444, 6.517], [3.64, 8.286, 10.896], [9.753, 10.49, 5.986], [1.272, 7.04, 8.214], [3.235, 6.733, 11.308], [5.799, 8.831, 6.059], [4.092, 9.116, 12.133], [2.869, 7.014, 6.032], [6.574, 1.535, 14.402], [7.788, 0.97, 9.109], [6.238, 1.427, 8.898], [0.658, 9.84, 6.482], [8.214, 4.432, 10.405], [2.009, 0.063, 5.927], [9.275, 6.052, 8.621], [0.725, 9.852, 8.091], [8.121, 0.557, 10.607], [3.263, 0.401, 14.236], [3.978, 0.544, 7.715], [3.627, 3.347, 6.34], [0.336, 6.06, 12.229], [0.364, 0.674, 10.346], [5.976, 8.555, 7.652], [4.214, 4.76, 5.741], [7.401, 4.099, 7.851], [4.294, 5.032, 13.364], [10.337, 7.529, 12.819], [3.893, 1.851, 9.96], [8.605, 3.934, 11.912], [0.339, 5.998, 9.064], [9.57, 0.939, 11.326], [3.1, 4.067, 11.236], [1.014, 9.75, 9.691], [9.67, 5.004, 12.593], [4.566, 9.791, 5.576], [4.319, 6.324, 6.236], [0.889, 1.53, 14.173], [0.533, 6.099, 10.642], [6.959, 4.596, 22.884], [9.547, 2.842, 23.982], [4.296, 9.845, 23.975], [5.008, 3.591, 16.95], [9.549, 9.842, 23.98], [8.4, 1.096, 24.408], [5.55, 6.343, 22.399], [2.828, 6.344, 22.594], [1.713, 4.595, 22.886], [5.621, 6.355, 20.303], [6.661, 1.148, 20.649], [5.295, 2.84, 20.254], [9.546, 6.341, 23.981], [5.59, 4.598, 24.358], [1.155, 8.076, 16.215], [3.875, 2.806, 18.576], [0.34, 8.097, 24.348], [1.248, 8.116, 20.761], [1.653, 4.602, 20.746], [1.713, 8.096, 22.878], [6.979, 7.978, 20.739], [8.398, 4.595, 24.41], [9.946, 5.416, 16.151], [0.339, 4.591, 24.356], [3.583, 4.977, 17.085], [4.386, 7.915, 20.105], [2.668, 4.495, 18.86], [6.75, 0.102, 15.662], [6.374, 2.669, 18.382], [6.962, 8.09, 22.88], [6.317, 4.404, 15.754], [2.826, 2.847, 22.598], [4.093, 1.218, 20.567], [4.201, 2.572, 15.436], [2.425, 1.162, 16.697], [0.301, 2.837, 22.4], [7.718, 0.963, 18.877], [8.08, 6.341, 22.588], [6.571, 6.568, 18.505], [5.547, 2.853, 22.399], [6.963, 1.095, 22.88], [2.826, 9.846, 22.587], [0.289, 9.808, 20.207], [5.589, 1.097, 24.347], [7.782, 8.193, 18.809], [5.053, 9.869, 20.197], [8.4, 8.088, 24.408], [8.651, 7.994, 16.912], [8.075, 2.847, 22.593], [3.149, 8.099, 24.405], [1.282, 3.048, 18.621], [4.296, 2.847, 23.984], [9.183, 2.181, 19.315], [1.71, 1.095, 22.88], [9.586, 7.248, 19.176], [3.149, 1.094, 24.406], [8.902, 9.885, 19.551], [0.298, 9.846, 22.394], [5.59, 8.095, 24.351], [0.396, 6.271, 20.328], [0.169, 2.982, 20.295], [3.149, 4.598, 24.415], [4.298, 6.346, 23.984], [10.428, 6.998, 17.168], [5.549, 9.841, 22.392], [6.449, 9.751, 18.613], [9.651, 4.705, 20.231], [6.672, 4.511, 20.745], [0.305, 6.34, 22.401], [3.784, 10.057, 18.732], [0.34, 1.09, 24.354], [8.072, 9.842, 22.598], [8.167, 0.745, 16.913], [4.274, 4.81, 20.022], [1.41, 6.138, 18.501], [0.099, 10.443, 16.159], [2.404, 1.616, 12.039], [3.451, 8.067, 17.406], [7.059, 9.099, 14.519], [1.471, 3.883, 15.201], [1.218, 1.103, 20.685], [7.717, 6.554, 14.748], [5.734, 3.383, 13.854], [1.692, 5.531, 12.957], [1.106, 10.093, 18.512], [9.495, 10.233, 12.463], [2.607, 1.085, 18.866], [6.054, 10.425, 12.352], [8.218, 4.489, 18.186]]}, "run_times": ["melt and quench of 2 cells with the learned potential PET-MAD, 64 runs (161 atoms): 2,143 to 4,355 s each on 4 vCPUs (AMD EPYC, Intel Xeon).", "r²SCAN relaxation, 127 runs (161 atoms): 105 to 1,159 s each on 16 vCPUs (AMD EPYC, Intel Xeon).", "HSE06 single point, 4 runs (161 atoms): 403 to 1,160 s each on 16 vCPUs (AMD EPYC, Intel Xeon)."]}